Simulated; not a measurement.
{"formula": "Ba5Al5Bi", "space_group": "P-6m2", "property": "electric field gradients and quadrupole couplings", "method": {"name": "r²SCAN", "program": "dft", "known_error": "In our tests on 74 crystals, 83 quadrupole couplings of various elements lay typically 10% from the measured ones, and within 25% four times in five, though small ones can be far off."}, "notes": ["The gradients are for atoms at rest. Vzz is the tensor's principal value of largest size. A coupling is the size of eQVzz/h, for the isotope's tabulated quadrupole moment Q (Stone, IAEA, INDC(NDS)-0833, 2021, and for Bi arXiv:2503.19488). A site's number counts its element's sites in the structure's order. The gradients are calculated with harder PAW data than usual, which can change the gradients at elements other than Bi by about a tenth.", "Spin–orbit coupling is left out, which can move the gradients at and beside Bi. In our tests it moved some heavy elements' by next to nothing, and Bi's in Bi₂Se₃ by over half."], "caution": "The crystal's structure or ground state is in some doubt; see the notes after the results.", "structure": {"cell": {"a": 6.074, "c": 11.286}, "sites": [["Ba", "1a", 0, 0, 0], ["Ba", "2h", "1/3", "2/3", 0.3259], ["Ba", "2i", "2/3", "1/3", 0.2174], ["Al", "2g", 0, 0, 0.3236], ["Al", "3k", 0.8225, 0.1775, 0.5], ["Bi", "1c", "1/3", "2/3", 0]], "relaxed_in": "r²SCAN", "starting_structure": "a calculated one, made by putting other elements into a structure from the Materials Project or the Crystallography Open Database and relaxing it with the learned potential PET-OMat"}, "values": {"sites": {"Ba1": {"Vzz_1e21_V_per_m2": -6.93, "asymmetry": 0.0, "isotope": "137Ba", "quadrupole_coupling_size_MHz": 39.5, "highest_NQR_line_MHz": 19.8}, "Ba2": {"Vzz_1e21_V_per_m2": -0.48, "asymmetry": 0.0, "isotope": "137Ba", "quadrupole_coupling_size_MHz": 2.74, "highest_NQR_line_MHz": 1.37}, "Ba3": {"Vzz_1e21_V_per_m2": -5.16, "asymmetry": 0.0, "isotope": "137Ba", "quadrupole_coupling_size_MHz": 29.5, "highest_NQR_line_MHz": 14.7}, "Al1": {"Vzz_1e21_V_per_m2": -0.31, "asymmetry": 0.0, "isotope": "27Al", "quadrupole_coupling_size_MHz": 1.11, "highest_NQR_line_MHz": 0.333}, "Al2": {"Vzz_1e21_V_per_m2": -1.26, "asymmetry": 0.28, "isotope": "27Al", "quadrupole_coupling_size_MHz": 4.47, "highest_NQR_line_MHz": 1.32}, "Bi": {"Vzz_1e21_V_per_m2": -0.92, "asymmetry": 0.0, "Vzz_axis": "along c (towards a neighbouring Ba)", "isotope": "209Bi", "quadrupole_coupling_size_MHz": 9.36, "highest_NQR_line_MHz": 1.56}}}, "ground_state": {"method": "r²SCAN", "program": "dft", "energy_above_hull_meV_per_atom": 0, "magnetic_order": "none"}, "notes_on_the_results": {"notes": ["By Löwdin's projections, Bi's p orbital along the axis of Vzz holds 1.26 electrons, and the two across it 1.29 each on average. These counts move charge from anions to cations, so they compare only between sites with like neighbours, and to about 0.03 electron. In our tests an imbalance of under 0.2 electron followed the gradient poorly.", "At Ba1, Ba2, Ba3, Al1 and Al2, a coarser mesh of k-points may change the gradient by up to a quarter, or by 0.04 × 10²¹ V/m² where it is small.", "The remaining notes are on the crystal's structure and ground state.", "The ground state's bands, in r²SCAN, touch or overlap only slightly, and that functional can close a real gap."]}, "run_times": {"this_property": ["r²SCAN single point with electric field gradients (11 atoms, 726 k-points, 800 eV cutoff): 34 s on 16 vCPUs (AMD EPYC).", "r²SCAN single point with electric field gradients (11 atoms, 320 k-points, 800 eV cutoff): 63 s on 4 vCPUs (AMD EPYC).", "r²SCAN single point (11 atoms, 320 k-points): 30 s on 4 vCPUs (AMD EPYC).", "Together these used 15 vCPU-minutes."]}}